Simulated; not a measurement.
{"film": "fluorosilicate glass (SiOF) with 7% F", "gas": "Ne", "method": "Plane-wave PAW DFT in VASP 6.6.1, at Γ, in fixed periodic cells with one neutral molecule or atom of the gas. The learned potential PET-MAD-S 1.6, with D3, proposed the sites and paths, and chose the optimiser's steps. Any structure here was then relaxed on r²SCAN+rVV10's own forces, with a cutoff of 400 eV and VASP's standard PAW datasets for most non-metals. Those settings also gave the vibrations, and leave multiple bonds such as N₂'s about 1% too long. Energies are single points at those structures, with more accurate datasets and a cutoff of 600 eV, in r²SCAN+rVV10, rev-vdW-DF2, PBE0-D3(BJ) and r²SCAN. The last lacks long-range dispersion, and any of them may prefer another site or path than the first's. Spin is assumed to be absent. Energies have no zero-point or thermal term, unless they say so.", "cells": "The film is modelled by 5 periodic cells, with no surface, which were chosen from 12 for a low energy and a wide gap. Each was built from chosen groups, with no dangling bond, by Wooten, Winer and Weaire's bond switching on our own rough springs, at a chosen 2.1 g/cm³, so its chemistry is assumed, and a deposited film has more defects. The learned potential PET-MAD-S 1.6 then relaxed each, with or without a brief anneal, and kept whichever of 50 or more local disturbances lowered it, and r²SCAN+rVV10 relaxed it to zero stress. This case tried 5 of them, with their atoms relaxed again in VASP.", "check_against_measurements": "This case has no verdict of its own. r²SCAN+rVV10's medians, with zero-point energy, were compared with measurements by marks that were set beforehand. For He, Ne, H₂, O₂, Ar and N₂ in plain, melt-quenched amorphous SiO₂ they're 0.07 eV from silica glass's heats of solution on average, and five bind too strongly. That passes the mark of 0.1 eV, but is 64% of their mean size, so it shows little more than that they're small. SiO₂ of ordinary density that was built by bond switching does the same.", "known_errors": "These are in r²SCAN+rVV10, with percentages of the values' mean size. A case's cells scatter by 0.12 eV (33%) on average, as a standard deviation, so a median of five is itself rough. In cells of 22 films, nearly all of light elements, eight k-points, relaxing at the final settings, or single points in a second code (our DFT code) each moved the value by at most 0.006 eV (under 2%) on average, as did eight copies of the cell with one molecule, in the learned potential. A harder search from another seed found a site more than 0.05 eV lower in 1 of 30 cells, by 0.38 eV (57% of that one).", "film_alone": {"atoms_in_a_cell": {"Si": 36, "F": 8, "O": 68}, "density_g_per_cm3": 2.19, "median_gap_at_Γ_eV": {"r²SCAN+rVV10": 6.45, "rev-vdW-DF2": 5.65, "PBE0-D3(BJ)": 8.45, "r²SCAN": 6.57}}, "definitions": "A cell's energy of solution is that of moving one molecule or atom from the vacuum to the lowest site found in that cell, and is negative where it binds. The gas has to stay whole, with no new covalent bond, though it may bind to a metal's ion, and H₂O, NH₃, HF and H₂ to any cation. The potential relaxed it from dozens of starts in each cell, and r²SCAN+rVV10 from the lowest few of those. A real film also has rare sites that cells so small lack, which could hold the first of a gas more tightly. The gas's vibrations are harmonic, with the film held. One whose force constant is negative or under 0.05 eV/Å² is listed as soft, and is raised to that wherever it's used. The film's strain energy is that of its atoms as they stand, with the gas taken away, minus the relaxed film's. Two of the film's atoms count as bonded up to 0.33 Å beyond their covalent radii's sum, but not a metal to a metal, Si or Ge, nor two cations that only share an edge. A bond is listed as broken or made only if their distance also changes by more than 0.5 Å.", "cells_with_a_value": 5, "median_energy_of_solution_eV": {"r²SCAN+rVV10": -0.15, "rev-vdW-DF2": -0.1, "PBE0-D3(BJ)": -0.08, "r²SCAN": -0.06}, "methods_with_dispersion_agree": {"on_the_sign": true, "spread_eV": 0.07, "as_a_percent_of_r²SCAN+rVV10's": 47}, "r²SCAN+rVV10's_median_with_the_gas's_zero-point_energy_eV": -0.14, "by_cell": {"cell 1": {"energy_above_the_free_gas_eV": {"r²SCAN+rVV10": -0.16, "rev-vdW-DF2": -0.09, "PBE0-D3(BJ)": -0.07, "r²SCAN": -0.06}, "r²SCAN+rVV10": {"zero-point_energy_above_the_free_gas's_eV": 0.01, "gas's_wavenumbers_per_cm": [60, 60, 80], "nearest_contacts_Å": "Ne···O 2.94, Ne···O 2.98, Ne···O 3.03, Ne···O 3.12, Ne···O 3.14, Ne···O 3.17", "gas's_Bader_charge": -0.02, "from_its_centre_to_the_untouched_film's_nearest_atom_Å": 2.93, "film's_largest_move_Å": "O 0.01", "film's_strain_energy_eV": 0.0, "film's_bonds_changed": "none", "film's_atoms_within_4_Å_of_that_centre": "O 2.48 -1.58 0.02; O -1.94 -0.39 2.23; O -0.05 -1.07 -2.84; O 0.66 2.78 1.25; O -1.83 2.51 0.45; O -2.35 1.18 -1.76; O 0.07 2.95 -1.30; F -1.88 -2.22 -1.42; Si -0.43 3.27 0.18; O 3.17 1.00 -0.03; Si 3.26 -0.38 0.80; O 2.63 -0.16 2.26; O 0.32 0.10 3.46; Si -3.00 1.82 -0.43; O 0.75 1.44 -3.28; Si -0.95 -2.40 -2.70; O -3.68 0.68 0.50; Si -1.15 -0.51 3.65; Si -0.02 0.17 -3.88; Si 1.13 2.79 -2.49; Si 1.86 0.56 3.48; Si -3.44 0.20 2.02"}}, "cell 2": {"energy_above_the_free_gas_eV": {"r²SCAN+rVV10": -0.15, "rev-vdW-DF2": -0.1, "PBE0-D3(BJ)": -0.08, "r²SCAN": -0.06}, "r²SCAN+rVV10": {"zero-point_energy_above_the_free_gas's_eV": 0.01, "gas's_wavenumbers_per_cm": [30, 50, 70], "nearest_contacts_Å": "Ne···F 3.03, Ne···O 3.06, Ne···O 3.13, Ne···O 3.17, Ne···O 3.17, Ne···O 3.18", "gas's_Bader_charge": -0.01, "from_its_centre_to_the_untouched_film's_nearest_atom_Å": 3.03, "film's_largest_move_Å": "O 0.01", "film's_strain_energy_eV": 0.0, "film's_bonds_changed": "none", "film's_atoms_within_4_Å_of_that_centre": "F 1.12 1.91 -2.07; O 0.53 1.70 2.50; O -1.40 -0.06 -2.80; O -1.69 -2.29 -1.39; O 2.87 -0.76 1.10; O -1.12 -1.58 2.52; O -2.01 0.84 2.60; O 2.68 1.83 1.00; O 1.18 -2.67 1.75; Si 1.60 2.71 1.79; Si -0.36 -2.95 2.12; Si -1.61 -1.67 -2.87; Si -0.97 2.00 3.02; F 0.92 3.64 0.71; O -1.12 -3.59 0.83; Si -2.32 -0.67 3.05; Si 2.73 -2.26 1.68; Si 3.65 0.61 1.40"}}, "cell 3": {"energy_above_the_free_gas_eV": {"r²SCAN+rVV10": -0.15, "rev-vdW-DF2": -0.11, "PBE0-D3(BJ)": -0.09, "r²SCAN": -0.07}, "r²SCAN+rVV10": {"zero-point_energy_above_the_free_gas's_eV": 0.01, "gas's_wavenumbers_per_cm": ["soft", 40, 60], "nearest_contacts_Å": "Ne···O 3.19, Ne···O 3.19, Ne···O 3.21, Ne···O 3.26, Ne···O 3.29, Ne···O 3.34", "gas's_Bader_charge": -0.01, "from_its_centre_to_the_untouched_film's_nearest_atom_Å": 3.19, "film's_largest_move_Å": "O 0.01", "film's_strain_energy_eV": 0.0, "film's_bonds_changed": "none", "film's_atoms_within_4_Å_of_that_centre": "O -1.86 -2.02 -1.62; O -1.29 1.73 2.35; O 1.34 2.12 2.01; O 3.09 0.49 0.93; O -1.22 3.05 0.13; O -1.04 -3.11 0.65; O -3.16 1.30 0.48; Si -2.23 2.38 1.23; O -1.14 -1.74 2.85; Si 0.16 1.81 3.06; Si -1.14 -3.29 -0.93; O 3.24 -1.67 -0.43; F 0.33 -3.36 -1.52; O 0.37 0.35 3.72; O 2.27 1.99 -2.29; Si 2.89 1.90 1.68; O -0.13 3.06 -2.34; Si -1.46 3.27 -1.46; O -2.57 2.19 -1.94"}}, "cell 4": {"energy_above_the_free_gas_eV": {"r²SCAN+rVV10": -0.15, "rev-vdW-DF2": -0.09, "PBE0-D3(BJ)": -0.06, "r²SCAN": -0.05}, "r²SCAN+rVV10": {"zero-point_energy_above_the_free_gas's_eV": 0.01, "gas's_wavenumbers_per_cm": [40, 60, 90], "nearest_contacts_Å": "Ne···O 2.94, Ne···F 2.97, Ne···O 3.01, Ne···O 3.04, Ne···O 3.05, Ne···O 3.11", "gas's_Bader_charge": -0.02, "from_its_centre_to_the_untouched_film's_nearest_atom_Å": 2.92, "film's_largest_move_Å": "O 0.02", "film's_strain_energy_eV": 0.0, "film's_bonds_changed": "none", "film's_atoms_within_4_Å_of_that_centre": "O 2.25 -1.39 -1.28; F -0.50 -1.00 2.75; O -2.89 -0.84 -0.04; O -2.24 0.92 -1.84; O 2.93 -0.06 0.84; O -0.07 1.52 2.71; O -1.01 2.93 -0.55; Si -2.85 -0.55 -1.63; Si 3.29 -0.29 -0.71; Si -1.53 2.36 -1.96; O -1.96 -1.72 -2.30; O 3.15 1.10 -1.53; O -0.28 2.20 -2.97; Si -0.34 0.26 3.69; O 0.88 3.48 1.18; Si 1.10 2.64 2.53; O -0.77 -3.66 -0.82; O 0.46 -2.54 -2.84; Si -0.98 -3.01 -2.29; Si 2.02 -2.21 -2.65"}}, "cell 5": {"energy_above_the_free_gas_eV": {"r²SCAN+rVV10": -0.15, "rev-vdW-DF2": -0.1, "PBE0-D3(BJ)": -0.08, "r²SCAN": -0.07}, "r²SCAN+rVV10": {"zero-point_energy_above_the_free_gas's_eV": 0.01, "gas's_wavenumbers_per_cm": [30, 50, 60], "nearest_contacts_Å": "Ne···F 3.14, Ne···O 3.16, Ne···O 3.20, Ne···O 3.25, Ne···O 3.26, Ne···O 3.27", "gas's_Bader_charge": -0.01, "from_its_centre_to_the_untouched_film's_nearest_atom_Å": 3.12, "film's_largest_move_Å": "F 0.03", "film's_strain_energy_eV": 0.0, "film's_bonds_changed": "none", "film's_atoms_within_4_Å_of_that_centre": "F 0.01 0.69 3.07; O -2.18 -0.46 2.24; O 0.58 2.95 1.09; O 0.06 -1.85 2.67; O -0.62 -2.42 -2.10; O 1.21 -0.67 -2.97; O 1.78 -2.54 -1.16; Si -0.86 -0.62 3.15; Si 0.93 -2.20 -2.49; F 1.27 2.91 -1.42; O -2.25 -2.65 0.03; O 2.88 1.94 0.33; Si 1.80 3.09 0.05; O -2.83 -1.03 -1.95; Si -2.13 -2.43 -1.57; O 0.41 -3.70 0.80"}}}, "run_times": ["r²SCAN+rVV10 relaxation and vibrations of the free gas, in VASP (1 atoms): 50 s on 16 vCPUs (AMD EPYC).", "single points in r²SCAN+rVV10, then rev-vdW-DF2, then r²SCAN, then PBE0-D3(BJ), in VASP, 16 runs (1 to 113 atoms): 209 to 2,183 s each on 16 vCPUs (AMD EPYC, Intel Xeon).", "r²SCAN+rVV10 relaxation of the film alone, in VASP, 8 runs (112 atoms): 262 to 767 s each on 16 vCPUs (AMD EPYC).", "the search for sites and paths with the learned potential PET-MAD-S 1.6, 5 runs (113 atoms): 623 to 2,050 s each on 16 vCPUs (AMD EPYC, Intel Xeon).", "r²SCAN+rVV10 relaxation of the gas at a site, in VASP, 20 runs (113 atoms): 150 to 454 s each on 16 vCPUs (AMD EPYC, Intel Xeon).", "r²SCAN+rVV10 search for the saddle at a top, in VASP, 15 runs (113 atoms): 396 to 1,308 s each on 16 vCPUs (AMD EPYC, Intel Xeon).", "r²SCAN+rVV10 relaxations from both sides of the highest top, in VASP, 5 runs (113 atoms): 978 to 2,095 s each on 16 vCPUs (AMD EPYC, Intel Xeon).", "single points in r²SCAN+rVV10, in VASP, 10 runs (112 atoms): 175 to 358 s each on 16 vCPUs (AMD EPYC, Intel Xeon).", "r²SCAN+rVV10 vibrations of the gas in the held film, in VASP, 10 runs (113 atoms): 309 to 720 s each on 16 vCPUs (AMD EPYC, Intel Xeon)."]}